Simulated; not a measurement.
{"formula": "NaAsSe2", "space_group": "Pbca", "property": "relaxed structure and ground state", "method": {"name": "MS2", "program": "VASP 6.6.1", "in_general": "The crystal is relaxed with density functional theory in VASP, a plane-wave PAW code, using MS2, a meta-GGA functional, with spin. DFT starts from a learned potential's guess (PET-MAD or PET-OMat) where that lies near the starting structure, and from the starting structure too where the guess goes far. A few collinear magnetic orders are tried wherever a moment survives, and the relaxation keeps the starting symmetry unless such an order lowers it. All this is at 0 K, for perfectly ordered crystals, without zero-point energy, spin–orbit coupling, a Hubbard U or long-range dispersion forces. VASP gives the energies, forces and stresses, and our own optimiser moves the atoms and the cell, with the stress corrected for the finite cutoff. In our tests, runs on one structure settled in states up to 0.17 eV per atom apart, and volumes were up to 8% too small."}, "values": {"volume_Å3_per_atom": 26.46, "density_g_per_cm3": 4.01, "formation_energy_eV_per_atom": -0.597, "band_gap_eV": 1.36, "least_direct_gap_eV": 1.36, "magnetic_order": "none"}, "structure": {"cell": {"a": 5.813, "b": 24.371, "c": 11.954}, "sites": [["Na", "8c", 0.2219, 0.2513, 0.1249], ["Na", "8c", 0.2399, 0.4985, 0.6241], ["As", "8c", 0.2125, 0.6093, 0.8541], ["As", "8c", 0.247, 0.1412, 0.3544], ["Se", "8c", 0.1666, 0.1254, 0.156], ["Se", "8c", 0.2223, 0.2356, 0.374], ["Se", "8c", 0.2077, 0.1246, 0.6556], ["Se", "8c", 0.24, 0.5148, 0.8737]], "relaxed_in": "MS2", "starting_structure": "a measured one from the Crystallography Open Database", "before_relaxation": {"space_group": "Pbca", "cell": {"a": 5.83, "b": 24.27, "c": 11.82}, "sites": [["Na", "8c", 0.199, 0.2481, 0.1247], ["Na", "8c", 0.2401, 0.5007, 0.6266], ["As", "8c", 0.2122, 0.6122, 0.8565], ["As", "8c", 0.2252, 0.1385, 0.3559], ["Se", "8c", 0.1426, 0.1219, 0.1553], ["Se", "8c", 0.2031, 0.2331, 0.3734], ["Se", "8c", 0.2068, 0.1284, 0.6553], ["Se", "8c", 0.2405, 0.5182, 0.8761]]}}, "measured": ["Measured at an unlisted temperature: a = 5.830 Å, b = 24.270 Å and c = 11.820 Å (Eisenmann and Schäfer, Zeitschrift für anorganische und allgemeine Chemie 456, 87, 1979; COD 1527333). The relaxed volume is 1.3% larger. In the measured cell, the relaxed fractional coordinates put every atom within 0.17 Å of its measured place."], "notes_on_the_results": {"notes": ["Relaxed NaAsSe₂: space group Pbca, 64 atoms in the primitive cell, 26.46 Å³ per atom, 4.01 g/cm³", "Neighbours: Na1 and Na2 have 6 Se at 2.93 to 3.11 Å [NaSe₆ octahedron, angles 76 to 106°]. As1 and As2 have 3 Se at 2.32 to 2.47 Å [AsSe₃ trigonal pyramid]. Se1 and Se3 have 2 As at 2.45 to 2.47 Å (102° apart) and 2 Na at 3.05 to 3.11 Å. Se2 and Se4 have 1 As at 2.32 Å and 4 Na at 2.93 to 3.02 Å.", "Formation energy: −0.597 eV per atom, from bcc Na (space group Im-3m), grey As (space group R-3m) and trigonal Se (space group P3_121).", "Magnetism: no moments survive from a start with parallel spins.", "Band gap (MS2): 1.36 eV, direct, at Γ."]}, "run_times": {"this_calculation": ["The learned potential PET-MAD, first guess at the structure, which DFT may not use (64 atoms): 12 s on 4 vCPUs (Intel Xeon).", "VASP, MS2 single point, 2 runs (64 atoms): 22 min (6 k-points, spin-polarised, light settings) and 32 min (12 k-points) on 16 vCPUs.", "The learned potential PET-OMat, finite-difference Hessian to precondition DFT's relaxation, 2 runs (64 atoms): 13 to 14 s each on 4 vCPUs.", "VASP, MS2 relaxation, 2 runs (64 atoms): 72 min (6 k-points, 9 steps) and 2.0 h (12 k-points, 8 steps) on 32 vCPUs (AMD EPYC).", "VASP, MS2 single point with band energies (64 atoms, 8 k-points, bands at 67 k-points): 2.2 h on 16 vCPUs (Intel Xeon).", "Together these used 151 vCPU-hours."]}}